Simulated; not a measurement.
{"formula": "CaPdSeO6", "space_group": "P312", "property": "Seebeck coefficient against doping and temperature", "of": {"carriers": "electrons"}, "method": {"name": "Boltzmann equation at a constant relaxation time, on HSE06's bands with spin–orbit coupling, as our own script fitted them to its levels and r²SCAN's", "program": "The DFT code and BoltzTraP2 26.3.1", "known_error": "In our only tests with gaps over 1 eV in r²SCAN, on three oxides and TiCoSb, whose gaps reach 2.2 eV, it fell short of all 14 measured coefficients, typically by a third."}, "notes": ["BoltzTraP2 interpolated the bands from 65 k-points that symmetry leaves distinct, and misses further points near the edges by about 1 meV.", "Each mass is that of one parabolic band with as many electrons and the same conductivity or Seebeck coefficient.", "The values without an axis are for grains of all orientations side by side.", "While one sign of carrier conducts, the coefficient depends on how the relaxation time changes with energy, and not on its length. The second set of values has scattering in proportion to the density of states, which in doped crystals missed measurements by more, nearly always falling short, and sometimes had the wrong sign.", "Doping only moves the Fermi level in the static crystal's bands, which is crude at 10²¹ per cm³. Phonon drag and polarons are left out, and whether the crystal can be so doped or so heated isn't calculated.", "The remaining notes are on the crystal's structure and ground state.", "In our tests on compounds of Rh, Ir, Pd, Pt or Au with oxygen or a halogen, the gap in r²SCAN was typically 30 to 50% narrower than HSE06's, which may itself be too wide."], "caution": "Some of these results are doubtful; see the notes after them.", "values": {"net_doping_per_cm3": [1e+18, 1e+19, 1e+20, 1e+21], "seebeck_coefficient_microvolt_per_K": {"300 K": [-703, -505, -310, -139], "600 K": [-790, -592, -394, -201], "900 K": [-824, -625, -427, -229]}, "seebeck_coefficient_with_scattering_by_density_of_states_microvolt_per_K": {"300 K": [-618, -420, -231, -82], "600 K": [-732, -533, -337, -158], "900 K": [-788, -590, -392, -202]}, "seebeck_coefficient_by_axis_microvolt_per_K": {"a": {"300 K": [-706, -508, -314, -142], "600 K": [-794, -596, -398, -205], "900 K": [-828, -629, -431, -233]}, "c": {"300 K": [-688, -490, -295, -122], "600 K": [-767, -568, -370, -177], "900 K": [-797, -599, -401, -202]}}, "conductivity_over_relaxation_time_1e18_per_ohm_m_s": {"300 K": [0.0086, 0.086, 0.86, 8.0], "600 K": [0.0072, 0.072, 0.72, 6.8], "900 K": [0.006, 0.06, 0.6, 5.7]}, "conductivity_over_relaxation_time_by_axis_1e18_per_ohm_m_s": {"a": {"300 K": [0.011, 0.11, 1.1, 10], "600 K": [0.0092, 0.092, 0.92, 8.7], "900 K": [0.0078, 0.078, 0.78, 7.5]}, "c": {"300 K": [0.0045, 0.045, 0.44, 3.8], "600 K": [0.0032, 0.032, 0.32, 2.8], "900 K": [0.0024, 0.024, 0.24, 2.2]}}, "fermi_level_above_the_conduction_band_bottom_eV": {"300 K": [-0.14, -0.08, -0.02, 0.06], "600 K": [-0.35, -0.23, -0.11, 0.03], "900 K": [-0.58, -0.4, -0.22, -0.03]}, "conductivity_mass_in_electron_masses": {"300 K": [3.3, 3.3, 3.3, 3.5], "600 K": [3.9, 3.9, 3.9, 4.2], "900 K": [4.7, 4.7, 4.7, 4.9]}, "seebeck_mass_in_electron_masses": {"300 K": [5.1, 5.1, 5.1, 5.5], "600 K": [5.0, 5.0, 5.0, 4.9], "900 K": [4.3, 4.3, 4.3, 4.1]}, "highest_power_factor_over_relaxation_time_1e10_W_per_m_K2_s": {"300 K": 15, "600 K": 27, "900 K": 30}, "doping_at_that_power_factor_per_cm3": {"300 K": 1e+21, "600 K": 1e+21, "900 K": 1e+21}, "seebeck_coefficient_at_that_power_factor_microvolt_per_K": {"300 K": -139, "600 K": -201, "900 K": -229}, "gap_of_these_bands_eV": 3.41}, "structure": {"cell": {"a": 4.998, "c": 5.026}, "sites": [["Ca", "1a", 0, 0, 0], ["Pd", "1d", "1/3", "2/3", 0.5], ["Se", "1f", "2/3", "1/3", 0.5], ["O", "6l", 0.3812, 0.0272, 0.7058]], "relaxed_in": "r²SCAN", "starting_structure": "a calculated one from the Alexandria database"}, "ground_state": {"method": "r²SCAN", "program": "dft", "energy_above_hull_meV_per_atom": 60, "magnetic_order": "none"}, "notes_on_the_results": {"notes": ["The bands are r²SCAN's, corrected by a fit to HSE06's own levels at 44 k-points. Near the edges the fit misses a point that is left out of it by about 5 meV, on average.", "The bands have a gap of 3.41 eV, against a gap of 2.12 eV in r²SCAN with spin–orbit coupling.", "Within 0.3 eV of their bottom, the conduction bands have minima at a point near k = (0.67, −0.33, 0.26) (2 valleys, in one spin–orbit branch) and at a point near k = (0.67, −0.33, 0.29) (2 valleys, in one spin–orbit branch, 0.02 eV higher). Here k is in the reciprocal axes of the conventional cell. Valleys with a barrier of under 15 meV between them count as one. Where the coupling parts the spins, a valley that is named for a point may lie beside it.", "The highest power factor is sought among the dopings of 10¹⁷ to 10²¹ per cm³ that give the coefficient the carriers' own sign, and leave the Fermi level within 0.5 eV of the gap. At 300, 600 and 900 K it is still rising at one of those limits."]}, "run_times": {"this_property": ["r²SCAN+SOC single point with band energies, 2 runs (9 atoms, 96 k-points): 9 s (bands at 65 k-points) and 9 s (bands at 32 k-points) on 16 vCPUs (AMD EPYC).", "r²SCAN+SOC single point with band energies, 2 runs (9 atoms, 96 k-points): 29 s (bands at 12 k-points) and 35 s (bands at 13 k-points) on 4 vCPUs (Intel Xeon).", "Gaussian-process model of a hybrid's correction to the bands, 3 runs: 1 s each on 4 vCPUs (Intel Xeon), summing to 3 s.", "HSE06+SOC single point with band energies, 2 runs (9 atoms, 4×4×4 k-mesh, light settings): 85 s (bands at 18 k-points) and 87 s (bands at 13 k-points) on 16 vCPUs (AMD EPYC).", "BoltzTraP2, band interpolation and Boltzmann transport (9 atoms, 14 bands, 65 irreducible k-points): 8 s on 4 vCPUs (Intel Xeon).", "BoltzTraP2, band interpolation and search for valleys (9 atoms, 14 bands, 65 irreducible k-points): 2 s on 4 vCPUs (Intel Xeon).", "Together these used 56 vCPU-minutes."]}}